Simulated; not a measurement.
{"film": "amorphous Ta₂O₅", "guest": "Pd", "charge": "+2", "method": "Plane-wave PAW DFT in our DFT code, at Γ, in fixed periodic cells with one added atom of the guest. Many starts were proposed by a learned potential, and r²SCAN found every structure here, with a cutoff of 330 eV, coarse grids and a held total spin. Energies are single points at those structures, with a free spin and the program's search for lower electronic states, in r²SCAN, r²SCAN+rVV10 and PBEsol at 570 eV, and in HSE06 and DD-PBE0 at 510 eV. (The cutoffs are smooth, and the program's warnings quote their upper ends, 10% higher.) Another method may prefer another site, spin or path than r²SCAN's. DD-PBE0 is PBE0 with 1/ε∞ of exact exchange, here 0.23. A full shell with a wide gap was tested for a magnetic state only in r²SCAN. There is no spin–orbit coupling, and no thermal or zero-point term. A cell's highest filled and lowest empty Kohn–Sham levels are given where they lie at the guest, shifted for its images, which can put them outside the gap.", "cells": "The film is modelled by 6 periodic cells, with no surface, which were chosen from 8 for a low energy and a wide gap. First the learned potential PET-MAD-S 1.6 quenched them from the melt at a median rate of about 70 K/ps, with springs to keep hot anions from pairing. r²SCAN, in an earlier build of our DFT code, then aged each by keeping whichever of over 100 local disturbances lowered it, and r²SCAN+rVV10 relaxed it to zero stress. This record uses 3 of them.", "check_against_measurements": "This film and charge haven't been checked. In the method's main check, which it missed, singly charged ions' barriers in SiO₂ and As₂Se₃ were about a quarter too low. Six looser comparisons were from 56% too low to 31% too high, and four disputed or doubtful measurements were missed by factors of 2 to 9.", "known_errors": "Cells' barriers scatter by a median 21% of their mean. A missed chain leaves a barrier too high, and a missed site too low. Searched twice as hard from another seed, 11 barriers under 2.8 eV moved by a mean of 7% (37% at worst). Higher ones are usually too high: 11 moved by a mean of 12% (39% at worst), mostly downwards. The RPA, at r²SCAN's structures, differed from 113 full shells' barriers by a mean of 4%, and VASP's r²SCAN from 14 barriers by 1%. In cells four times as large, 9 barriers at charge +1 moved by a mean of 1.4%, and 3 other saddles weren't found again. Real films have rarer and deeper traps, and other defects, than a few small cells do.", "film_alone": {"atoms_in_a_cell": {"O": 75, "Ta": 30}, "density_g_per_cm3": 7.82, "r²SCAN_permittivity_at_Γ_as_a_median_of_three_cells": {"static": 22.33, "optical": 4.35}, "gap_at_Γ_eV": {"r²SCAN": 3.74, "r²SCAN+rVV10": 3.73, "PBEsol": 3.27, "HSE06": 4.81, "DD-PBE0": 5.39}}, "definitions": "A cell's barrier is the highest top on the lowest chain of hops found that takes the guest from its lowest site to a site at least 10 Å away, and counts from the lowest site. The search, in r²SCAN, pulled the guest from the low sites in many directions, ran elastic bands between some of them, converged the saddles that mattered, and relaxed to both sides of each. The other methods were run only at the first site and r²SCAN's one or two highest tops, so they can miss their own highest. It's that atom's own barrier, with no field and no other defect. The charge is the whole cell's, and the barrier has no correction for its images. The film's strain energy is that of its atoms as they stand, with the guest taken away, over the untouched film. Its lasting change compares the last site with the first, each emptied and relaxed. Two of the film's atoms count as bonded up to 0.33 Å over their covalent radii's sum, unless both are Si, Ge, B or P and they share two or more N, O or C neighbours. A bond is listed as broken or made only if their distance also changes by over 0.5 Å, and a metal's contacts with metals, Si or Ge aren't listed.", "this_charge's_mean_energy_over_the_stablest_at_mid-gap_eV": {"r²SCAN": 0.0, "HSE06": 0.0}, "mean_barrier_eV": {"r²SCAN": 1.94, "r²SCAN+rVV10": 1.95, "PBEsol": 1.92, "HSE06": 2.01, "DD-PBE0": 2.0}, "methods_spread_percent_of_r²SCAN's": 5, "methods_agree_on_the_cells'_order": false, "rates": {"about": "log₁₀ of the rate a second of such a move, from each method's mean barrier, with an assumed prefactor of 10¹³ a second, no field, and the film and the charge unchanged. An error of 0.2 eV is 1.5 powers of ten at 400 °C.", "100 °C": {"r²SCAN": -13.2, "r²SCAN+rVV10": -13.3, "PBEsol": -12.9, "HSE06": -14.1, "DD-PBE0": -14.0, "r²SCAN's_slowest_and_fastest_cells": [-14.0, -12.8]}, "400 °C": {"r²SCAN": -1.5, "r²SCAN+rVV10": -1.6, "PBEsol": -1.4, "HSE06": -2.0, "DD-PBE0": -2.0, "r²SCAN's_slowest_and_fastest_cells": [-2.0, -1.3]}}, "by_cell": {"cell 1": {"search": "226 pulls and 12 bands met 110 sites and 30 converged saddles, in 6,759 force calls, of which the last 4,126 gained little or nothing.", "barrier_eV": {"r²SCAN": 1.92, "r²SCAN+rVV10": 1.93, "PBEsol": 1.9, "HSE06": 1.91, "DD-PBE0": 1.9}, "r²SCAN": {"lowest_site": {"film's_bonds_changed": "none", "neighbours_Å": "O 1.92, O 2.03, O 2.06, O 2.10", "guest's_Bader_charge_e": 0.95, "cell's_moment_μB": 0, "highest_filled_level": {"over_the_film's_valence_edge_eV": 0.41, "share_on_the_guest": 0.62}, "lowest_empty_level": {"over_the_film's_valence_edge_eV": 2.59, "share_on_the_guest": 0.46}, "film's_strain_energy_eV": 2.12, "atoms_within_3.6_Å_of_the_guest_xyz": "O 0.76 1.41 1.06; O -0.46 -1.53 -1.26; O -0.47 1.63 -1.17; O 0.26 -0.89 1.89; O 2.10 -1.97 -0.18; O -1.90 0.57 2.12; O 2.15 1.58 -1.37; Ta -1.72 -1.34 2.08; Ta 1.10 2.87 -0.34; Ta 1.35 -2.09 -1.89; Ta 1.28 0.66 2.79; O -2.50 -0.01 -2.03; O -1.20 -3.07 1.30; O 2.04 -0.70 -2.82; Ta -2.14 1.93 -2.14"}, "highest_top": {"distance_from_the_lowest_site_Å": 5.9, "film's_bonds_changed_since_then": "none", "neighbours_Å": "O 1.98, O 1.98, O 2.15, O 2.34, O 2.60", "guest's_Bader_charge_e": 0.89, "cell's_moment_μB": 0, "highest_filled_level": {"over_the_film's_valence_edge_eV": 0.38, "share_on_the_guest": 0.63}, "lowest_empty_level": {"over_the_film's_valence_edge_eV": 2.16, "share_on_the_guest": 0.53}, "film's_strain_energy_eV": 2.82, "atoms_within_3.6_Å_of_the_guest_xyz": "O 1.72 0.60 -0.77; O -0.79 1.75 -0.47; O -1.81 0.09 1.17; O 1.09 -1.98 -0.63; O 0.26 -0.69 2.49; O -1.56 -2.19 0.02; Ta 1.00 2.57 -0.68; Ta -1.43 -1.76 1.92; Ta -2.79 1.10 -0.12; Ta 2.54 -1.10 -1.35; O -1.02 -1.44 -2.57; O 1.28 2.90 1.08; O -2.73 0.78 -1.96; Ta -0.75 -3.06 -1.47"}, "hops": [{"top_eV": 1.49, "neighbours_at_the_top_Å": "O 1.96, O 2.02, O 2.14, O 2.27, O 2.52", "next_site_eV": 0.74, "neighbours_there_Å": "O 1.98, O 2.00, O 2.02, O 2.08", "guest_moves_Å": 2.9, "film's_largest_move_Å": 0.4, "lesser_sites_passed": 1}, {"top_eV": 1.77, "neighbours_at_the_top_Å": "O 1.97, O 2.03, O 2.10, O 2.20, O 2.39", "next_site_eV": 0.7, "neighbours_there_Å": "O 1.99, O 2.00, O 2.08, O 2.11", "guest_moves_Å": 3.8, "film's_largest_move_Å": 0.4, "lesser_sites_passed": 2}, {"top_eV": 1.35, "neighbours_at_the_top_Å": "O 1.97, O 2.05, O 2.06, O 2.09", "next_site_eV": 0.56, "neighbours_there_Å": "O 1.99, O 2.02, O 2.02, O 2.03", "guest_moves_Å": 1.7, "film's_largest_move_Å": 0.5, "lesser_sites_passed": 1}, {"top_eV": 1.92, "neighbours_at_the_top_Å": "O 1.98, O 1.98, O 2.15, O 2.34, O 2.60", "next_site_eV": 0.83, "neighbours_there_Å": "O 1.98, O 2.04, O 2.09, O 2.19", "guest_moves_Å": 3.1, "film's_largest_move_Å": 0.4, "lesser_sites_passed": 1}, {"top_eV": 1.81, "neighbours_at_the_top_Å": "O 1.96, O 2.14, O 2.32, O 2.62, O 2.64", "next_site_eV": 0.24, "neighbours_there_Å": "O 2.00, O 2.05, O 2.17, O 2.18", "guest_moves_Å": 1.8, "film's_largest_move_Å": 0.3}, {"top_eV": 1.47, "neighbours_at_the_top_Å": "O 1.90, O 2.19, O 2.23, O 2.44", "next_site_eV": 0.99, "neighbours_there_Å": "O 1.89, O 2.08, O 2.21, O 2.23", "guest_moves_Å": 1.4, "film's_largest_move_Å": 0.7}], "film's_bonds_changed_at_the_end": "none", "lasting_change_in_the_film_eV": 0.0}}, "cell 2": {"search": "17 paths that a learned potential proposed, 520 pulls and 28 bands met 178 sites and 82 converged saddles, in 17,857 force calls, of which the last 299 gained little or nothing.", "barrier_eV": {"r²SCAN": 2.0, "r²SCAN+rVV10": 2.0, "PBEsol": 1.84, "HSE06": 2.18, "DD-PBE0": 2.15}, "r²SCAN": {"lowest_site": {"film's_bonds_changed": "none", "neighbours_Å": "O 1.98, O 2.00, O 2.05, O 2.08", "guest's_Bader_charge_e": 0.92, "cell's_moment_μB": 0, "highest_filled_level": {"over_the_film's_valence_edge_eV": 0.44, "share_on_the_guest": 0.62}, "lowest_empty_level": {"over_the_film's_valence_edge_eV": 2.8, "share_on_the_guest": 0.49}, "film's_strain_energy_eV": 2.06, "atoms_within_3.6_Å_of_the_guest_xyz": "O -0.77 -1.56 0.93; O 0.93 -1.23 -1.27; O 1.24 1.33 -0.94; O -1.49 1.04 1.02; Ta -2.38 -0.57 1.56; Ta 0.43 -2.99 -0.10; O 1.45 2.23 1.48; Ta 1.93 -0.03 -2.39; O -0.91 2.50 -1.59; O 2.12 -2.36 0.68; O -1.73 0.19 -2.75; Ta 0.91 3.12 -0.41; O -3.11 -1.35 -0.27; O -0.80 -2.95 -1.55; Ta -2.32 2.70 -0.09"}, "highest_top": {"distance_from_the_lowest_site_Å": 9.9, "film's_bonds_changed_since_then": {"broken": {"Ta–O": 4}, "made": {"Ta–O": 8}}, "neighbours_Å": "O 1.99, O 2.07, O 2.10, O 2.14, O 2.61", "guest's_Bader_charge_e": 0.97, "cell's_moment_μB": 0, "highest_filled_level": {"over_the_film's_valence_edge_eV": 0.23, "share_on_the_guest": 0.52}, "lowest_empty_level": {"over_the_film's_valence_edge_eV": 1.59, "share_on_the_guest": 0.52}, "film's_strain_energy_eV": 2.66, "atoms_within_3.6_Å_of_the_guest_xyz": "O -1.87 -0.25 0.63; O -0.14 -1.35 -1.56; O 0.47 0.29 2.02; O 1.26 1.24 -1.21; O 2.44 -0.81 0.47; Ta -1.15 -1.07 2.16; Ta 0.80 0.02 -2.60; O 0.19 2.70 0.90; O -0.92 0.90 -2.65; O 0.34 -2.38 1.89; Ta 2.16 -1.52 2.22; O 2.51 -0.96 -2.20; Ta 0.74 2.15 2.78"}, "hops": [{"top_eV": 1.31, "neighbours_at_the_top_Å": "O 1.92, O 2.11, O 2.35", "next_site_eV": 0.0, "neighbours_there_Å": "O 2.01, O 2.07, O 2.11, O 2.16", "guest_moves_Å": 2.9, "film's_largest_move_Å": 0.5, "lesser_sites_passed": 2}, {"top_eV": 1.35, "neighbours_at_the_top_Å": "O 1.99, O 2.00, O 2.25, O 2.51, O 2.59", "next_site_eV": 0.62, "neighbours_there_Å": "O 1.98, O 2.07, O 2.07, O 2.16", "guest_moves_Å": 1.3, "film's_largest_move_Å": 1.0, "lesser_sites_passed": 2}, {"top_eV": 1.49, "neighbours_at_the_top_Å": "O 1.96, O 2.01, O 2.30, O 2.58, O 2.65", "next_site_eV": 0.51, "neighbours_there_Å": "O 1.92, O 2.06, O 2.09, O 2.30", "guest_moves_Å": 4.6, "film's_largest_move_Å": 0.9, "lesser_sites_passed": 2}, {"top_eV": 1.45, "neighbours_at_the_top_Å": "O 1.95, O 2.00, O 2.06, O 2.30", "next_site_eV": 0.71, "neighbours_there_Å": "O 1.98, O 1.98, O 2.02, O 2.45", "guest_moves_Å": 1.9, "film's_largest_move_Å": 1.1, "lesser_sites_passed": 4}, {"top_eV": 1.42, "neighbours_at_the_top_Å": "O 1.99, O 2.03, O 2.19, O 2.39, O 2.41", "next_site_eV": 0.72, "neighbours_there_Å": "O 1.98, O 1.98, O 2.01, O 2.50", "guest_moves_Å": 0.0, "film's_largest_move_Å": 0.6, "lesser_sites_passed": 1}, {"top_eV": 2.0, "neighbours_at_the_top_Å": "O 1.99, O 2.07, O 2.10, O 2.14, O 2.61", "next_site_eV": 1.65, "neighbours_there_Å": "O 2.00, O 2.05, O 2.06, O 2.09, O 2.40", "guest_moves_Å": 2.6, "film's_largest_move_Å": 0.6}], "film's_bonds_changed_at_the_end": {"broken": {"Ta–O": 5}, "made": {"Ta–O": 8}}, "lasting_change_in_the_film_eV": 0.46}}, "cell 3": {"search": "4 paths that a learned potential proposed, 246 pulls and 10 bands met 120 sites and 30 converged saddles, in 7,602 force calls, of which the last 3,736 gained little or nothing.", "barrier_eV": {"r²SCAN": 1.91, "r²SCAN+rVV10": 1.93, "PBEsol": 2.03, "HSE06": 1.95, "DD-PBE0": 1.95}, "r²SCAN": {"lowest_site": {"film's_bonds_changed": {"made": {"Ta–O": 1}}, "neighbours_Å": "O 1.97, O 1.97, O 2.02, O 2.04", "guest's_Bader_charge_e": 0.9, "cell's_moment_μB": 0, "highest_filled_level": {"over_the_film's_valence_edge_eV": 0.42, "share_on_the_guest": 0.51}, "lowest_empty_level": {"over_the_film's_valence_edge_eV": 3.03, "share_on_the_guest": 0.43}, "film's_strain_energy_eV": 2.44, "atoms_within_3.6_Å_of_the_guest_xyz": "O 0.73 -0.07 -1.83; O -1.64 0.23 -1.07; O 1.58 -0.41 1.19; O -1.06 -0.30 1.71; Ta -2.62 0.50 0.84; Ta 0.43 -1.69 2.19; O -0.45 -2.80 0.98; Ta -0.95 -0.25 -2.92; O -0.09 2.96 1.01; O 1.09 -2.88 -1.37; O -1.28 -2.28 -2.30"}, "highest_top": {"distance_from_the_lowest_site_Å": 2.9, "film's_bonds_changed_since_then": {"broken": {"Ta–O": 2}}, "neighbours_Å": "O 1.93, O 1.96, O 2.42, O 2.42, O 2.48", "guest's_Bader_charge_e": 0.93, "cell's_moment_μB": 0.0, "highest_filled_level": {"over_the_film's_valence_edge_eV": 0.31, "share_on_the_guest": 0.51}, "lowest_empty_level": {"over_the_film's_valence_edge_eV": 1.38, "share_on_the_guest": 0.56}, "film's_strain_energy_eV": 1.91, "atoms_within_3.6_Å_of_the_guest_xyz": "O -1.55 1.15 0.08; O -1.14 -1.40 -0.77; O 1.51 -1.30 -1.38; O 1.57 -1.53 1.03; O 0.03 1.91 -1.58; O 2.57 1.09 -0.62; Ta 0.63 -2.79 -0.55; Ta 2.93 -0.66 -0.02; Ta -2.53 -0.79 -1.93; O 1.11 1.56 2.74; Ta -1.75 2.65 -1.26; Ta 1.78 2.54 -1.58; Ta -3.23 0.64 1.13; O -0.01 -3.35 1.16; O -2.09 1.31 2.59"}, "hops": [{"top_eV": 1.62, "neighbours_at_the_top_Å": "O 1.93, O 2.06, O 2.21, O 2.48", "next_site_eV": 0.88, "neighbours_there_Å": "O 1.94, O 1.97, O 2.04, O 2.05", "guest_moves_Å": 2.2, "film's_largest_move_Å": 0.5, "lesser_sites_passed": 3}, {"top_eV": 1.91, "neighbours_at_the_top_Å": "O 1.93, O 1.96, O 2.42, O 2.42, O 2.48", "next_site_eV": 0.63, "neighbours_there_Å": "O 1.97, O 2.04, O 2.05, O 2.50", "guest_moves_Å": 1.6, "film's_largest_move_Å": 0.7}, {"top_eV": 1.81, "neighbours_at_the_top_Å": "O 1.96, O 2.02, O 2.37, O 2.48", "next_site_eV": 0.17, "neighbours_there_Å": "O 1.97, O 2.07, O 2.08, O 2.10", "guest_moves_Å": 2.6, "film's_largest_move_Å": 0.8, "lesser_sites_passed": 1}, {"top_eV": 1.51, "neighbours_at_the_top_Å": "O 1.92, O 2.13, O 2.19, O 2.47", "next_site_eV": 0.43, "neighbours_there_Å": "O 2.00, O 2.04, O 2.05, O 2.08", "guest_moves_Å": 2.0, "film's_largest_move_Å": 0.4}, {"top_eV": 1.84, "neighbours_at_the_top_Å": "O 1.99, O 2.05, O 2.13, O 2.28, O 2.29, Ta 2.63", "next_site_eV": 0.78, "neighbours_there_Å": "O 1.96, O 2.03, O 2.03, O 2.04", "guest_moves_Å": 3.0, "film's_largest_move_Å": 0.8, "lesser_sites_passed": 2}, {"top_eV": 1.47, "neighbours_at_the_top_Å": "O 1.91, O 2.03, O 2.16, O 2.58", "next_site_eV": 1.23, "neighbours_there_Å": "O 1.99, O 2.06, O 2.08, O 2.22", "guest_moves_Å": 3.2, "film's_largest_move_Å": 0.9, "lesser_sites_passed": 2}], "film's_bonds_changed_at_the_end": {"broken": {"Ta–O": 1}}, "lasting_change_in_the_film_eV": 0.0}}}, "doubts": ["Some of these results are doubtful; see the notes after them."], "notes_on_the_results": {"doubts": ["In cell 2 a clearly lower chain also goes 10 Å, but was followed only as far as a shallow site, so the barrier may be too high.", "The search in cell 2 was still finding lower chains or sites near its end."]}, "run_times": ["further relaxations at one charge, in r²SCAN at the searches' cutoff, in our DFT code, 3 runs (106 atoms): 99 to 119 s each on one H100.", "a stretch of the search for hops, in r²SCAN at the searches' cutoff, in our DFT code, 6 runs (106 atoms): 449 to 901 s each on one H100.", "bands that could complete a lower chain, in r²SCAN at the searches' cutoff, in our DFT code, 3 runs (106 atoms): 55 to 78 s each on one H100.", "single points in r²SCAN, with the search for lower states, in our DFT code, 10 runs (105 to 106 atoms): 293 to 2,938 s each on 8 vCPUs (AMD EPYC 9755).", "single points in r²SCAN, then r²SCAN+rVV10, then PBEsol, with the search for lower states, in our DFT code, 8 runs (106 atoms): 298 to 1,973 s each on 8 vCPUs (AMD EPYC 9755).", "single points in HSE06, then DD-PBE0, with the search for lower states, in our DFT code, 8 runs (106 atoms): 42 to 94 s each on one H100.", "relaxations of the film with the guest taken out, in r²SCAN at the searches' cutoff, in our DFT code, 3 runs (105 atoms): 199 to 254 s each on 4 vCPUs (AMD EPYC 9755).", "searches for saddles and their ends with a learned potential, and not DFT, 4 runs (106 atoms): 519 to 612 s each on one shared H100.", "saddles from proposed paths, in r²SCAN at the searches' cutoff, in our DFT code, 2 runs (106 atoms): 81 to 266 s each on one H100."]}